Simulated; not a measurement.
{"formula": "CaCu4In", "space_group": "F-43m", "property": "plasma frequency and Fermi velocity", "method": {"name": "r²SCAN", "program": "The DFT code and BoltzTraP2 26.3.1", "known_error": "In our tests on 28 metals, its plasma frequencies missed the measured ones by 13% in the median and were mostly too high, most of all in the magnets Fe and FeSn, at 1.7 and 2.6 times the measured."}, "notes": ["BoltzTraP2 interpolated the bands from 511 irreducible k-points. The sums over the Fermi surface are at 300 K, without spin–orbit coupling. The plasma frequency is Drude's, unscreened. All electrons are taken to have one mean free path λ, which isn't calculated. Correlations that make electrons heavier are left out."], "structure": {"cell": {"a": 7.185}, "sites": [["Ca", "4a", 0, 0, 0], ["Cu", "16e", 0.6242, 0.6242, 0.6242], ["In", "4c", 0.25, 0.25, 0.25]], "relaxed_in": "r²SCAN", "starting_structure": "a calculated one from the Materials Project"}, "values": {"plasma_frequency_eV": 5.19, "rms_fermi_velocity_1e5_m_per_s": 5.86, "resistivity_times_mean_free_path_1e-16_ohm_m2": 11.8}, "ground_state": {"method": "r²SCAN", "program": "dft", "energy_above_hull_meV_per_atom": 22, "magnetic_order": "none"}, "run_times": {"this_property": ["r²SCAN single point with band energies, 6 runs (6 atoms, 8×8×8 k-mesh): from 11 s (bands at 84 k-points) to 32 s (bands at 320 k-points) on 4 vCPUs, summing to 2.0 min.", "r²SCAN single point with band energies (6 atoms, 8×8×8 k-mesh, bands at 511 k-points): 12 s on 16 vCPUs (AMD EPYC).", "BoltzTraP2, band interpolation and Boltzmann transport, 4 runs (6 atoms, 4 bands): from 9 s (35 irreducible k-points) to 11 s (511 irreducible k-points) on 4 vCPUs (Intel Xeon), summing to 38 s.", "Together these used 14 vCPU-minutes."]}}